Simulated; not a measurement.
{"material": "amorphous Ga₀.₆Zr₀.₄O₁.₄₆N₀.₁₆ on monolayer WSe₂", "family": "amorphous insulators on monolayer channels", "design": {"channel": "WSe2", "host": "Ga", "guest": "Zr", "share": 0.4, "nitrogen": 0.1}, "what": "band alignment of amorphous Ga₀.₆Zr₀.₄O₁.₄₆N₀.₁₆ and monolayer WSe₂, as the mean of 16 stacks", "method": "A stack is periodic, with one perfect trigonal prismatic sheet of 12 formula units between the two faces of a film of the insulator. The film was melted and quenched alone by the learned potential PET-MAD, with every mass set to 25 u, and four hydrogens on each face, which extra anions balance (two H₂O in an oxide). Restraints kept it within 21 Å, the anions apart, and each hydrogen on an anion near its face. That potential, with D3's dispersion, laid the sheet on the film and set the stack's height. Then r²SCAN+rVV10 relaxed its atoms for up to about eight steps at Γ, and r²SCAN at one other k-point lined up the sheet and the film's middle by the potentials at their atoms. The insulator's edges are medians over 6 cells of the glass alone, which PET-MAD quenched and r²SCAN relaxed. They are from PBE0 with 1/ε∞ of exact exchange, in one snapshot of PET-MAD's zero-point and 300 K vibrations. The sheet is cut from the 2H crystal, as r²SCAN+rVV10 relaxes that. Its edges are the free sheet's in HSE06, each moved as spin–orbit coupling moves r²SCAN's. The code is our DFT code, but for the crystal, the spin–orbit shifts and the glass's ε∞, which are VASP's. The optical permittivity is from r²SCAN in VASP.", "check_against_measurements": {"summary": "This method failed its check, against 20 barriers for holes by photoemission on MoS₂ and WS₂ of one or more layers. A change of insulator was 1.31 eV off (root mean square), where 0.5 was allowed and predicting no change gives 1.28. The values were 1.0 eV off, and the worst, one each of TiO₂ and ZnO, 2.5 eV. Three changes of channel on silica were 0.95 eV off, against 0.57. Six conduction edges by internal photoemission were from 0.4 eV too low to 1.4 eV too high. These figures are from before hydrogen was tethered to the anions in the melt. The channel's gap, which the barrier for electrons subtracts, is unchecked, as are the density, the permittivity and the bonds.", "properties": {}}, "caveats": ["The barriers rest on the dipoles of the film's faces, which the potential and the assumed amount of hydrogen set, and the standard errors leave that out. The potential feels no long-range field, and nothing keeps a film unpolarised. So a stack's barriers are for the film's middle, between faces whose own can differ by 2 eV. An insulator that is grown on a sheet may meet it quite differently, and its screening of the sheet's gap isn't included.", "A stack has a gap if r²SCAN gives it over 0.3 eV at its one k-point. The others are averaged in, and the mean is unsound if they are the majority.", "By our own rule, a cell is partly crystallised if its cations' strongest Bragg peak is over half a perfect crystal's. Glassy ones have 0.15 to 0.4 of it, and some lie between.", "The hybrid's gaps of these glasses can miss those of real films by about 2 eV either way. Silica's is 9.9 eV against a measured 8.9 (Afanas'ev and Stesmans, 2000).", "The quick quench leaves defects in some films, such as molecules of water, or silicon with under four anions."], "percent_of_stacks_with_a_gap": 100.0, "channel_gap_ev": 1.763, "values": {"electron_barrier_ev": 0.635, "hole_barrier_ev": 2.481, "insulator_gap_ev": 4.879, "density_g_cm3": 5.062, "optical_permittivity": 4.025}, "standard_errors_of_sampling": {"electron_barrier_ev": 0.064, "hole_barrier_ev": 0.061, "insulator_gap_ev": 0.068, "density_g_cm3": 0.058, "optical_permittivity": 0.049}, "standard_deviation_between_stacks_ev": 0.186, "with_the_glass_edges_from": {"r2scan": {"electron_barrier_ev": 0.117, "hole_barrier_ev": 1.585}, "hse06": {"electron_barrier_ev": 0.459, "hole_barrier_ev": 2.256}, "dielectric_dependent_pbe0_at_rest": {"electron_barrier_ev": 0.814, "hole_barrier_ev": 2.64}}, "partly_crystallised_but_counted_with_the_rest": {"stacks": "0 of 16", "cells_of_the_glass": "0 of 6"}, "estimate_for_four_sheets": {"how": "No such stack was calculated. Four free sheets' edges are placed by the potentials at their outermost sheet's atoms, in the monolayer's line-up. They are from a 6×6 k-mesh, which can widen the gap by about 0.1 eV.", "electron_barrier_ev": 0.751, "hole_barrier_ev": 2.538, "channel_gap_ev": 1.59}, "definitions": "The barrier for holes is the channel's valence edge less the insulator's, and that for electrons is the insulator's conduction edge less the channel's. By our own rule, the glass's valence edge passes over one filled level for every 20 anions, which in oxides usually puts it 0.2 to 0.7 eV under the highest, and with nitrogen can put it further. Its conduction edge passes over up to as many empty levels that are spread over fewer than ten atoms.", "run_times": ["r²SCAN and HSE06 on the channel in our DFT code, 2 runs (3 to 12 atoms): 24 to 45 s each on 16 vCPUs (AMD EPYC, Intel Xeon).", "melt, quench and vibrations of the glass with PET-MAD, 6 runs (118 atoms): 2,119 to 3,354 s each on 4 vCPUs (AMD EPYC).", "r²SCAN relaxation of the glass in our DFT code, 6 runs (118 atoms): 194 to 654 s each on 16 vCPUs (AMD EPYC).", "levels of the glass in our DFT code, once with HSE06 and twice with dielectric-dependent PBE0, 6 runs (118 atoms): 356 to 758 s each on 16 vCPUs (AMD EPYC, Intel Xeon).", "melt and quench of the film with PET-MAD, 16 runs (143 atoms): 2,160 to 3,757 s each on 4 vCPUs (AMD EPYC).", "relaxation of the sheet on the film with PET-MAD and D3, 16 runs (179 atoms): 588 to 1,234 s each on 4 vCPUs (AMD EPYC).", "r²SCAN+rVV10 relaxation of the stack in our DFT code, 16 runs (179 atoms): 93 to 148 s each on 16 vCPUs (AMD EPYC, Intel Xeon)."]}